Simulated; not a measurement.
{"formula": "K3BiO3", "space_group": "I-43m", "property": "dielectric response", "method": {"name": "r²SCAN perturbation theory, at 0 K", "program": "dft", "known_error": "In our tests of r²SCAN on salts of Pb or Bi, without spin–orbit coupling, the static permittivity was typically 17% from the measured one and up to 68% (12 crystals), and no electronic permittivity under 10 was compared with a measurement."}, "notes": ["The indices and the reflectance, at normal incidence, hold well below the gap and above the vibrations, and the polarisability is by Clausius and Mossotti's relation.", "Tensors have x along a and y in the plane of a and b, and a Born tensor is that of the atom at its site's listed position, with a row for each direction of the field.", "The listed frequencies are harmonic, at Γ and transverse, with each degenerate set given once. Stability away from Γ wasn't calculated.", "The static permittivity is for a cell that keeps its shape, so it leaves out any part from a piezoelectric strain.", "The remaining notes are on the crystal's structure and ground state.", "With spin–orbit coupling a gap in r²SCAN is usually too narrow, so it needn't be nearer the real one than the gap without."], "caution": "The crystal's structure or ground state is in some doubt; see the notes after the results.", "structure": {"cell": {"a": 10.69}, "sites": [["K", "24g", 0.1217, 0.1217, 0.3944], ["Bi", "8c", 0.3522, 0.3522, 0.3522], ["O", "24g", 0.1321, 0.1321, 0.6592]], "relaxed_in": "r²SCAN", "starting_structure": "a calculated one from the Materials Project"}, "values": {"static_permittivity": 6.66, "electronic_permittivity": 2.99, "ionic_permittivity": 3.67, "refractive_index": 1.73, "principal_refractive_indices": [1.729, 1.729, 1.729], "birefringence": 0.0, "reflectance_below_the_gap": 0.071, "electronic_polarisability_Å3_per_formula_unit": 14.5, "static_permittivity_tensor": [[6.66, 0, 0], [0, 6.66, 0], [0, 0, 6.66]], "electronic_permittivity_tensor": [[2.99, 0, 0], [0, 2.99, 0], [0, 0, 2.99]], "born_charges_e": [{"site": "K", "mean": 1.16, "tensor": [[1.19, 0.13, 0.07], [0.13, 1.19, 0.07], [0.11, 0.11, 1.1]]}, {"site": "Bi", "mean": 1.86, "tensor": [[1.86, -0.23, -0.23], [-0.23, 1.86, -0.23], [-0.23, -0.23, 1.86]]}, {"site": "O", "mean": -1.78, "tensor": [[-1.33, -0.01, -0.25], [-0.01, -1.33, -0.25], [-0.05, -0.05, -2.68]]}], "infrared_active_frequencies_cm-1": [58, 85, 108, 116, 147, 184, 213, 282, 315, 494, 564], "permittivity_that_each_adds": [0.04, 0.92, 0.22, 0.16, 0.26, 0.09, 0.75, 0.56, 0.05, 0.56, 0.06], "other_optical_frequencies_cm-1": [50, 56, 63, 82, 99, 109, 116, 116, 141, 158, 162, 180, 183, 186, 209, 224, 225, 290, 306, 312, 509, 510, 586], "highest_polar_longitudinal_frequency_cm-1": 578}, "ground_state": {"method": "r²SCAN", "program": "dft", "energy_above_hull_meV_per_atom": 0, "magnetic_order": "none"}, "notes_on_the_results": {"notes": ["Of the 3.67 that the ions add to the mean permittivity, 0.92 comes from the vibration at 85 cm⁻¹ (kinetic energy 84% K and 13% Bi), 0.75 from that at 213 cm⁻¹ (80% O and 19% K) and 0.56 from that at 282 cm⁻¹ (91% O). The polar vibrations' mean frequency, weighted by what each adds and taken over inverse squares, is 134 cm⁻¹. That leaves out those under 85 cm⁻¹, which together add only 0.04.", "The lowest optical vibration's kinetic energy is 83% Bi and 10% O, and the highest one's 95% O.", "The remaining notes are on the crystal's structure and ground state.", "Learned potentials relaxed some other structures of this formula and put them higher, and DFT didn't calculate them, so one may still be lower.", "Without spin–orbit coupling, a wide gap in r²SCAN of an oxide of Bi is typically within about 10% of the measured edge of absorption."]}, "run_times": {"this_property": ["r²SCAN DFPT Γ-point phonons, permittivity and Born charges with their ground state (28 atoms, 3×3×3 k-mesh, further k-points of its own for the field's response): 72 s on 16 vCPUs (AMD EPYC)."]}}